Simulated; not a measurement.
{"formula": "CaFe5O7", "space_group": "Cmcm", "property": "relaxed structure and formation energy", "method": {"name": "r²SCAN+U (U = 2.5 eV on Fe)", "program": "dft", "known_error": "On oxides and halides with a U in our tests, it missed measured formation enthalpies by 0.03 eV per atom and volumes by 1% on average. Its competing phases and elements may have used any of our builds. Put on one zero, their energies agreed within 0.13 meV per atom in nine of ten, but about one magnetic run in fifty ended in another state."}, "notes": ["A learned potential took the relaxation's first steps, and DFT finished it. No distortion of lower symmetry was looked for, except any that an order of spins or orbitals brings, so the crystal may be unstable against one.", "The hull is built from a list of measured and predicted phases of these elements, in the same method. Most of those were relaxed by a learned potential and then loosely by DFT, which in a few left the potential's cell as it was.", "The energies of the metals with a U, and of O₂, F₂ and Cl₂, each have a shift that is fitted to measured formation enthalpies.", "A label such as Fe1 counts that element's sites, in the structure's order.", "The formation energy is relative to fcc Ca, Fe's fitted energy and O₂'s fitted energy.", "Its gap is called direct or indirect in the zone of the magnetic cell, which is twice as large as the crystal's primitive cell and folds its bands.", "In our tests on oxides, the gap in r²SCAN with a U missed measured ones by 0.5 eV on average, and was about as often too wide as too narrow.", "r²SCAN+U can choose the wrong magnetic order, or give one to a crystal that really has none."], "caution": "Some of these results are doubtful; see the notes after them.", "values": {"formation_energy_eV_per_atom": -1.825, "energy_above_hull_meV_per_atom": 25, "band_gap_eV": 1.19, "gap_is_direct": false, "least_direct_gap_eV": 1.24, "density_g_per_cm3": 5.13, "volume_Å3_per_atom": 10.74, "magnetic_order": "antiferromagnetic", "kind_of_order_is_decided_in_this_method": true, "net_moment_μB_per_formula_unit": 0.0, "dimensions_of_bonding": 3, "is_polar": false, "nearest_neighbours_Å": {"Fe–O": 1.89, "Ca–O": 2.27}, "neighbours": {"Ca": "8 O (2 at 2.27, 4 at 2.40 and 2 at 3.05 Å), 2 Fe at 3.01 Å and 2 Ca at 3.07 Å [1 more O at 3.31 Å]", "Fe1": "6 O (2 at 2.04 and 4 at 2.21 Å) [FeO₆ octahedron, angles 85 to 95°]", "Fe2": "6 O at 1.89 to 2.13 Å [FeO₆ octahedron, uneven bonds, angles 83 to 99°]", "Fe3": "6 O (5 at 1.91 to 2.23 and 1 at 2.57 Å) [FeO₆ octahedron, uneven bonds, angles 75 to 103°]", "O1": "2 Fe at 1.91 Å (128° apart) and 2 Ca at 2.27 Å", "O2": "5 Fe (1 at 2.04, 2 at 2.08 and 2 at 2.23 Å) and 1 Ca at 3.05 Å", "O3": "3 Fe (1 at 1.89 and 2 at 2.13 Å) and 2 Ca at 2.40 Å", "O4": "6 Fe (5 at 2.10 to 2.21 and 1 at 2.57 Å)"}, "shortest_distances_of_other_pairs_Å": {"Fe–Fe": 2.97}, "lowest_mixture_of_other_formulas": [{"formula": "CaFe3O5", "space_group": "Cmcm", "share_of_atoms": 0.692, "formation_energy_eV_per_atom": -2.031, "structure_is_from": "the Materials Project"}, {"formula": "Fe3O4", "space_group": "Imma", "share_of_atoms": 0.269, "formation_energy_eV_per_atom": -1.65, "structure_is_from": "the Materials Project"}, {"formula": "Fe", "share_of_atoms": 0.038}], "energy_above_that_mixture_meV_per_atom": 25}, "measured": ["Measured: volume 10.59 Å³/atom (diffraction)."], "structure": {"cell": {"a": 3.066, "b": 9.988, "c": 18.232}, "sites": [["Ca", "4c", 0, 0.2266, 0.25], ["Fe", "4a", 0, 0, 0], ["Fe", "8f", 0, 0.2677, 0.5756], ["Fe", "8f", 0, 0.4743, 0.1561], ["O", "4c", 0, 0.5584, 0.25], ["O", "8f", 0, 0.0977, 0.0983], ["O", "8f", 0, 0.1723, 0.6654], ["O", "8f", 0, 0.3519, 0.0319]], "relaxed_in": "r²SCAN+U (U = 2.5 eV on Fe)", "before_relaxation": {"source": "a calculated one from the Materials Project", "space_group": "Cmcm", "cell": {"a": 3.094, "b": 10.281, "c": 18.379}, "sites": [["Ca", "4c", 0, 0.2108, 0.25], ["Fe", "4a", 0, 0, 0], ["Fe", "8f", 0, 0.2732, 0.5747], ["Fe", "8f", 0, 0.4595, 0.1562], ["O", "4c", 0, 0.55, 0.25], ["O", "8f", 0, 0.0969, 0.0979], ["O", "8f", 0, 0.1827, 0.666], ["O", "8f", 0, 0.3502, 0.0333]]}}, "notes_on_the_results": {"notes": ["Through its 8 O, Ca shares faces with 2 Ca, edges with 10 Fe, and corners with 6 Fe. Through its 6 O, Fe1 shares edges with 12 Fe, and corners with 2 Ca and 4 Fe (Fe–O–Fe 171°). Through its 6 O, Fe2 shares edges with 2 Ca and 10 Fe, and corners with 5 Fe (Fe–O–Fe 163 to 175°). Through its 6 O, Fe3 shares edges with 3 Ca and 7 Fe, and corners with 2 Ca and 4 Fe (Fe–O–Fe 128 to 175°).", "Another structure of this formula, one from the Materials Project in space group P2_1/m, lies 17 meV per atom below the crystal. That structure has a formation energy of −1.842 eV per atom and 10.7 Å³ per atom, and is listed with 52 atoms in its primitive cell. On its own mesh of k-points, that structure's gap is 1.5 eV in r²SCAN+U (a full calculation may find another magnetic order, and a gap that differs by about 1 eV).", "The lowest calculated mixture of competing phases rests on the fitted energy of Fe, with which that metal's compounds are usually off by 0.1 eV for each of its atoms, and seldom by over 0.3. Alloys and other metal-rich compounds of Fe are left out in r²SCAN+U, and one of them might lower the mixture.", "In its magnetic order, a distortion shifts atoms by up to 0.01 Å, which is averaged out in the structure that is given.", "Occupations of the d shells' natural orbitals, out of 1 for each spin, with U = 2.5 eV on Fe: Fe1, majority 1.00 × 3, 0.99, 0.98 and minority 0.95, 0.15, 0.09, 0.04 × 2; Fe2, majority 1.00 × 3, 0.99 × 2 and minority 0.28, 0.24, 0.13, 0.11, 0.10; Fe3, majority 1.00 × 3, 0.99, 0.98 and minority 0.94, 0.14, 0.09, 0.06 × 2.", "The electrons with a U may settle in several states, and this is the lowest that a search found in this cell."]}, "run_times": {"relaxation_and_ground_state": ["The learned potential PET-OMat, first guess at the structure, which DFT may not use (26 atoms): 11 s on 4 vCPUs (AMD EPYC).", "r²SCAN+U single point, 4 runs (26 atoms): from 23 s (80 k-points, light settings) to 38 s (40 k-points, spin-polarised) on 4 vCPUs (AMD EPYC), summing to 2.1 min.", "r²SCAN+U single point, 82 runs (spin-polarised): from 12 s (26 atoms, 80 k-points, light settings) to 56 s (52 atoms, 84 k-points) on 16 vCPUs (AMD EPYC), summing to 36 min.", "r²SCAN+U search for the lowest filling of the orbitals (26 atoms, 15 k-points, spin-polarised, light settings): 3.6 min on 4 vCPUs (AMD EPYC).", "r²SCAN+U search for the lowest filling of the orbitals (52 atoms, 9 k-points, spin-polarised, light settings): 35 s on 16 vCPUs (AMD EPYC).", "r²SCAN+U relaxation, 2 runs (spin-polarised): 54 s (52 atoms, 20 k-points, 6 steps) and 56 s (26 atoms, 80 k-points, 10 steps) on 16 vCPUs (AMD EPYC).", "r²SCAN+U single point with band energies, 2 runs (52 atoms, 84 k-points, spin-polarised): 82 s (bands at 30 k-points) and 1.9 min (bands at 51 k-points) on 16 vCPUs (AMD EPYC).", "Together these used 11 vCPU-hours."]}}